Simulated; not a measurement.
{"formula": "ZrCu2P2", "space_group": "P-3m1", "property": "electron–phonon coupling and superconductivity", "method": {"name": "Harmonic phonons and their coupling to the electrons by linear response in r²SCAN, without spin–orbit coupling, and then the isotropic Eliashberg equations, with an assumed μ* of 0.13, the conventional value (arXiv:cond-mat/9604124), which we take at the phonons' root mean square energy", "program": "our DFT code", "known_error": "In our tests on 39 superconductors it gave 0.3 to 5.5 times the measured transition temperature, and typically 1.3 times, on 20 its λ was typically 1.5 times the value inferred from experiment, and a few metals that hardly superconduct, or don't, got transitions of up to 12 K."}, "notes": ["The mesh of phonons stands for a supercell 11 Å wide. The electrons' smearing of 0.4 eV, with which the phonons were calculated, can hide a weak charge-density wave. For the sums over the Fermi surface, the phonons and their coupling were interpolated onto a much denser mesh.", "A transition temperature of zero means that none was found down to 0.1 K."], "caution": "Some of these results are doubtful; see the notes after them.", "values": {"electron_phonon_coupling_lambda": 0.13, "lambda_by_the_element_that_moves": {"Zr": 0.04, "Cu": 0.05, "P": 0.04}, "three_lowest_branches_share_of_lambda_percent": 19, "most_strongly_coupled_share_of_the_zone_that_gives_half_of_lambda_percent": 19, "superconducting_temperature_K": 0.0, "superconducting_temperature_at_other_mu_star_K": {"0.10": 0, "0.16": 0}, "superconducting_temperature_anisotropic_K": 0.0, "sommerfeld_coefficient_with_phonon_enhancement_mJ_per_K2_per_mol_of_formula_units": 1.5, "states_of_both_spins_at_fermi_level_per_eV_per_atom": 0.11, "plasma_energy_eV": 2.7, "root_mean_square_fermi_speed_1e6_m_per_s": 0.63, "coupling_weighted_logarithmic_mean_phonon_energy_meV": 21, "coupling_weighted_root_mean_square_phonon_energy_meV": 27, "lambda_times_mean_square_phonon_energy_meV2": 94, "phonon_energy_below_which_half_of_lambda_lies_meV": 18, "highest_phonon_energy_meV": 48}, "structure": {"cell": {"a": 3.799, "c": 6.161}, "sites": [["Zr", "1a", 0, 0, 0], ["Cu", "2d", "1/3", "2/3", 0.3614], ["P", "2d", "1/3", "2/3", 0.748]], "relaxed_in": "r²SCAN", "starting_structure": "a calculated one from the Materials Project"}, "ground_state": {"method": "r²SCAN", "program": "our DFT code", "energy_above_hull_meV_per_atom": 0, "magnetic_order": "none"}, "repeats": [{"of": "Eliashberg theory", "report": ["Superconductivity: VASP repeated it on the same r²SCAN crystal, by moving atoms in a supercell of 90 atoms, 11.3 Å wide, and worked out the matrix elements between 600 points of the Fermi surface. Our own sum over them gives λ = 0.14, with 0.11 states per eV per atom at VASP's Fermi level. The phonons that couple have a logarithmic mean of 20.5 meV and a root mean square of 26.0 meV, so λ⟨ω²⟩ = 92 meV². By McMillan's formula with μ* = 0.13, that leaves no transition above 0.2 K. On VASP's own bands, γ is then 1.47 mJ/(mol K²). The anisotropic equations weren't repeated. A soft phonon that lies between the supercell's own wavevectors can be missed, which puts λ too low.", "VASP took the crystal as our DFT code had relaxed it, so that structure is unchecked. VASP's values come from a supercell of 90 atoms, 11.3 Å wide, with phonons that are interpolated plainly. The repeat's λ is our own sum over VASP's matrix elements."]}], "notes_on_the_results": {"notes": ["With an eighth of the points on the mesh for the Fermi surface, λ comes out 1% lower. The full mesh's density of states is within 3% of the converged one. The phonons' own mesh wasn't refined. At q = (0.5, 0, 0) and q = (0.5, 0, 0.5) in the reciprocal axes of the cell that is given, where a distortion would double the primitive cell, the phonons are merely interpolated, so an instability there could be missed."]}, "run_times": {"this_property": ["Our DFT code, r²SCAN single point, 2 runs (5 atoms): 5 s (144 k-points) and 11 s (1,352 k-points) on 4 vCPUs (AMD EPYC).", "Our DFT code, r²SCAN relaxation (5 atoms, 576 k-points, 2 steps): 9 s on 4 vCPUs (AMD EPYC).", "Our DFT code, r²SCAN DFPT electron–phonon coupling with its ground state, Boltzmann resistivity and Eliashberg equations (5 atoms, 486 k-points, 18-point q-mesh, 9,216-point fine k- and q-mesh): 8.2 min on 16 vCPUs (AMD EPYC).", "Together these used 2.2 vCPU-hours."]}}